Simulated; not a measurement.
{"formula": "Ca5MnO6", "space_group": "C2/m", "property": "altermagnetism and spin splitting", "method": {"name": "r²SCAN+U (U = 1.7 eV on Mn)", "program": "dft", "known_error": "Its classing of a given order agreed with a second analysis for all 137 antiferromagnets in our tests, so it is as sure as the calculated order and structure."}, "notes": ["The remaining notes are on the crystal's structure and ground state.", "In our tests on oxides of divalent Mn or Ni, the gap in r²SCAN with a U was mostly too narrow, by up to 1.8 eV.", "r²SCAN+U can choose the wrong magnetic order, or give one to a crystal that really has none."], "structure": {"cell": {"a": 17.358, "b": 3.354, "c": 5.802, "beta": 109.39}, "sites": [["Ca", "2a", 0, 0, 0], ["Ca", "4i", 0.1647, 0, 0.8299], ["Ca", "4i", 0.335, 0, 0.6657], ["Mn", "2d", 0, 0.5, 0.5], ["O", "4i", 0.0793, 0, 0.4197], ["O", "4i", 0.2491, 0, 0.2521], ["O", "4i", 0.418, 0, 0.0893]], "relaxed_in": "r²SCAN+U (U = 1.7 eV on Mn)", "starting_structure": "a calculated one from the Materials Project"}, "values": {"is_altermagnet": false, "largest_spin_moment_within_a_sphere_μB": 4.35}, "ground_state": {"method": "r²SCAN+U", "program": "dft", "energy_above_hull_meV_per_atom": 16, "magnetic_order": "antiferromagnetic"}, "notes_on_the_results": {"notes": ["In the calculated order, spins are opposed in all of the Mn–Mn pairs at 3.35 Å. The real crystal's pattern can be another.", "It isn't an altermagnet, since a translation takes one spin's atoms to the other's, which makes the two spins' bands the same at every k-point. None of the orders that were searched is one."]}}